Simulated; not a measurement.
{"formula": "RbMgBi", "space_group": "P4/nmm", "property": "refractive index and optical absorption", "method": {"name": "r²SCAN with spin–orbit coupling, by independent particles, with the shift that would give HSE06's gap without the coupling, and without excitons, local fields or phonons", "program": "dft", "known_error": "In our tests it missed 15 measured gaps of compounds of Tl, Pb or Bi by 0.4 eV on average, mostly too low, and eight refractive indices were 4% too high."}, "notes": ["Each transition is smeared by 0.1 eV, which limits how well an onset is placed.", "The remaining notes are on the crystal's structure and ground state.", "The ground state's two gaps alone don't show whether spin–orbit coupling has inverted the bands.", "Without spin–orbit coupling, the gap in r²SCAN+rVV10 of a compound of Pb, Bi or Po can be far wider than the real one, as it is in PbTe and Bi₂Te₃.", "With spin–orbit coupling a gap in r²SCAN+rVV10 is usually too narrow, unless the bands are inverted, so it needn't be nearer the real one than the gap without."], "caution": "Some of these results are doubtful; see the notes after them.", "values": {"refractive_index_at_long_wavelengths": 3.07, "electronic_permittivity": 9.42, "refractive_index_at_589_nm": 3.47, "refractive_index_at_589_nm_by_polarisation": {"across c": 3.52, "along c": 3.38}, "birefringence_at_long_wavelengths": 0.214, "birefringence_at_589_nm": 0.136, "abbe_number": null, "onset_of_direct_absorption_at_1_per_μm_eV": 0.65, "onset_above_band_gap_eV": 0.26, "onset_of_direct_absorption_at_10_per_μm_eV": 1.87, "direct_absorption_at_589_nm_per_μm": 16, "efficiency_of_an_ideal_solar_cell_0.5_μm_thick_by_direct_absorption_percent": 8.0}, "structure": {"origin_choice": 2, "cell": {"a": 4.945, "c": 8.63}, "sites": [["Rb", "2c", 0.25, 0.25, 0.352], ["Mg", "2a", 0.75, 0.25, 0], ["Bi", "2c", 0.25, 0.25, 0.8043]], "relaxed_in": "r²SCAN+rVV10", "starting_structure": "a calculated one, made by putting other elements into a structure from the Materials Project or the Crystallography Open Database and relaxing it with the learned potential PET-OMat"}, "ground_state": {"method": "r²SCAN+rVV10", "program": "dft", "energy_above_hull_meV_per_atom": 0, "magnetic_order": "none"}, "notes_on_the_results": {"notes": ["Every transition is moved up by 0.04 eV, which without the coupling would make the least direct gap 1.00 eV, as in HSE06. The coupling narrows r²SCAN's least direct gap by 0.54 eV, to 0.43 eV, which the shift makes 0.47 eV. It narrows r²SCAN's band gap by 0.55 eV, and the same change turns the 0.95 eV in HSE06 into 0.39 eV.", "Some polarisation reaches 1 per μm at 0.62 eV, and at 0.94 eV all of them do, a spread of 0.32 eV. By axis, it is first reached at 0.62 eV across c and 0.94 eV along c. In between, the strongest absorption falls back to 1.2 per μm, at 0.82 eV.", "Up to 7 eV, the mean ε₂, smoothed by 0.1 eV, has a peak of 15 at 3.3 eV.", "Light of 589 nm lies above the direct gap, so the index there is the real part of a complex one, which we haven't tested and which can change fast with the wavelength. The mean index rises by 0.0935 from 656 to 486 nm, for an Abbe number of 26.5, which doesn't count, since the crystal absorbs at or near those wavelengths.", "Sunlight (AM1.5G) offers 67.0 mA/cm² above the band gap of 0.39 eV, of which a film 500 nm thick on a mirror, with no reflection at its front, absorbs 58.3 by direct transitions. With only the radiative loss of a perfect absorber with that gap, a film's efficiency would be 8.0%.", "Without the coupling, by the same functional and shift, absorption would reach 1 per μm at 1.10 eV, which is 0.15 eV above its band gap of 0.95 eV; the spread between polarisations would be 0.45 eV; at 589 nm the absorption would be 7.5 per μm and the index 3.54; a film's efficiency would be 25.8%."]}, "run_times": {"this_property": ["r²SCAN single point, 2 runs (6 atoms): 8 s (75 k-points) and 12 s (192 k-points) on 4 vCPUs (Intel Xeon).", "r²SCAN single point with band energies, 2 runs (6 atoms, 100 k-points): 12 s (bands at 6 k-points) and 17 s (bands at 66 k-points) on 4 vCPUs (Intel Xeon).", "HSE06 single point (6 atoms, 64 k-points): 10 s on 16 vCPUs (Intel Xeon).", "r²SCAN+SOC single point with band energies (6 atoms, 64 k-points, with a search for the band edges over many further k-points): 12 s on 16 vCPUs (Intel Xeon).", "r²SCAN+SOC ground state and band symmetries (6 atoms, 144 k-points): 34 s on 16 vCPUs (Intel Xeon).", "r²SCAN+SOC single point with independent-particle optics (6 atoms, 128 k-points, 8,192-point k-mesh for the optics, 142 bands): 4.3 min on 16 vCPUs (Intel Xeon).", "r²SCAN single point with independent-particle optics (6 atoms, 128 k-points, 8,192-point k-mesh for the optics, 71 bands): 61 s on 16 vCPUs (Intel Xeon).", "r²SCAN single point with independent-particle optics (6 atoms, 150 k-points, 75-point k-mesh for the optics, 71 bands, k·p interpolation between the k-points): 64 s on 4 vCPUs (Intel Xeon).", "Together these used 1.8 vCPU-hours."]}}